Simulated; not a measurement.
{"formula": "La3BiS2", "space_group": "P-3m1", "property": "band gap", "method": {"name": "HSE06, without phonons or spin–orbit coupling, but for the values that name the coupling", "program": "dft", "known_error": "In our tests HSE06 closed several narrow gaps, of up to 0.3 eV, and an optical one of 0.75 eV. A zero can also be false where the real crystal has a lower symmetry."}, "notes": ["The calculation keeps the crystal's symmetry, so it could miss a gap that needs orbitals or charges to order, or atoms to pair."], "values": {"band_gap_eV": 0.0, "band_gap_with_spin_orbit_eV": 0.0}, "structure": {"cell": {"a": 4.334, "c": 10.56}, "sites": [["La", "1a", 0, 0, 0], ["La", "2d", "1/3", "2/3", 0.3061], ["Bi", "1b", 0, 0, 0.5], ["S", "2d", "1/3", "2/3", 0.8464]], "relaxed_in": "r²SCAN+rVV10", "starting_structure": "a calculated one from the Open Quantum Materials Database"}, "ground_state": {"method": "r²SCAN+rVV10", "program": "dft", "energy_above_hull_meV_per_atom": 58, "band_gap_eV": 0.0, "band_gap_with_spin_orbit_eV": 0.0, "magnetic_order": "none"}, "notes_on_the_results": {"notes": ["When HSE06 is made self-consistent with spin–orbit coupling, there is still no gap."]}, "run_times": {"this_property": ["HSE06 single point with band energies (6 atoms, 108 k-points, bands at 8 k-points): 27 s on 16 vCPUs (AMD EPYC).", "r²SCAN+SOC single point with band energies (6 atoms, 243 k-points, with a search for the band edges over many further k-points): 9 s on 16 vCPUs (AMD EPYC).", "HSE06+SOC single point with band energies (6 atoms, 108 k-points, bands at 3 k-points): 3.2 min on 16 vCPUs (AMD EPYC).", "r²SCAN single point, 2 runs (6 atoms): 4 s (81 k-points) and 8 s (576 k-points) on 4 vCPUs (AMD EPYC).", "r²SCAN single point with band energies (6 atoms, 243 k-points, bands at 139 k-points): 17 s on 4 vCPUs (AMD EPYC).", "Together these used 62 vCPU-minutes."]}}